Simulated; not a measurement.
{"formula": "BaRhGa4", "space_group": "Pmma", "property": "electric field gradients and quadrupole couplings", "method": {"name": "r²SCAN", "program": "dft", "known_error": "In our tests on 74 crystals, 83 quadrupole couplings of various elements lay typically 10% from the measured ones, and within 25% four times in five, though small ones can be far off."}, "notes": ["The gradients are for atoms at rest. Vzz is the tensor's principal value of largest size. A coupling is the size of eQVzz/h, for the isotope's tabulated quadrupole moment Q (Stone, IAEA, INDC(NDS)-0833, 2021). A site's number counts its element's sites in the structure's order."], "caution": "Some of these results are doubtful; see the notes after them.", "values": {"sites": {"Ba": {"Vzz_1e21_V_per_m2": -6.4, "asymmetry": 0.5, "isotope": "137Ba", "quadrupole_coupling_size_MHz": 36.5, "highest_NQR_line_MHz": 19.0}, "Rh": {"Vzz_1e21_V_per_m2": 1.55, "asymmetry": 0.6}, "Ga1": {"Vzz_1e21_V_per_m2": -16.6, "asymmetry": 0.22, "Vzz_axis": "towards a neighbouring Rh", "isotope": "69Ga", "quadrupole_coupling_size_MHz": 68.7, "highest_NQR_line_MHz": 34.6}, "Ga2": {"Vzz_1e21_V_per_m2": -2.19, "asymmetry": 0.99, "isotope": "69Ga", "quadrupole_coupling_size_MHz": 9.06, "highest_NQR_line_MHz": 5.22}, "Ga3": {"Vzz_1e21_V_per_m2": 6.97, "asymmetry": 0.86, "Vzz_axis": "at 84° to its shortest bond (to Rh)", "isotope": "69Ga", "quadrupole_coupling_size_MHz": 28.8, "highest_NQR_line_MHz": 16.1}}}, "structure": {"cell": {"a": 7.894, "b": 4.146, "c": 7.755}, "sites": [["Ba", "2e", 0.25, 0, 0.3984], ["Rh", "2e", 0.25, 0, 0.8329], ["Ga", "2a", 0, 0, 0], ["Ga", "2f", 0.25, 0.5, 0.0609], ["Ga", "4j", 0.0683, 0.5, 0.742]], "relaxed_in": "r²SCAN", "starting_structure": "a calculated one from the Alexandria database"}, "ground_state": {"method": "r²SCAN", "program": "dft", "energy_above_hull_meV_per_atom": 56, "magnetic_order": "none"}, "notes_on_the_results": {"notes": ["By Löwdin's projections, Ga1's p orbital along the axis of Vzz holds 0.80 electrons, and the two across it 0.59 each on average; Ga2's p orbital along the axis of Vzz holds 0.71 electrons, and the two across it 0.66 each on average; Ga3's p orbital along the axis of Vzz holds 0.61 electrons, and the two across it 0.71 each on average. These counts move charge from anions to cations, so they compare only between sites with like neighbours, and to about 0.03 electron. In our tests such counts followed large changes of a gradient, but not always those of about 10%.", "At Ba and Rh, a coarser mesh of k-points may change the gradient by up to a quarter, or by 0.04 × 10²¹ V/m² where it is small.", "Where the asymmetry is near 1, Vzz's sign and axis say little."]}, "run_times": {"this_property": ["r²SCAN single point with electric field gradients, 2 runs (12 atoms): 12 s (728 k-points) and 14 s (350 k-points) on 16 vCPUs (AMD EPYC).", "r²SCAN single point (12 atoms, 350 k-points): 14 s on 16 vCPUs (AMD EPYC).", "Together these used 11 vCPU-minutes."]}}